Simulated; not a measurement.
{"formula": "La3Zn3Ge2SbO14", "space_group": "P321", "property": "Bader charges", "method": {"name": "r²SCAN, with Bader's analysis of the density", "program": "our DFT code", "known_error": "In our tests on over 100 crystals, our DFT code's and VASP's mean charges of an element differed by 0.01 e in the median, and by about 0.3 e at most, in perchlorates, where our DFT code's match a calculation with all the electrons."}, "notes": ["A Bader charge is not an oxidation state: in a salt it's usually smaller, and in an alloy it also counts how the atoms share the space.", "Our own script averages the atoms' charges, and gives any maximum of the density on a bond between two like atoms of a non-metal or metalloid to those atoms.", "The values leave out spin–orbit coupling.", "The remaining notes are on the crystal's structure and ground state.", "The gap in r²SCAN is typically 20 to 30% too narrow, by our tests."], "values": {"mean_charges_e": {"La": 2.24, "Zn": 1.35, "Ge": 2.39, "Sb": 3.05, "O": -1.33}, "mean_basin_volumes_Å3": {"La": 19.3, "Zn": 9.8, "Ge": 8.3, "Sb": 9.0, "O": 14.4}}, "structure": {"cell": {"a": 8.328, "c": 5.238}, "sites": [["La", "3e", 0.4214, 0, 0], ["Zn", "3f", 0.7633, 0, 0.5], ["Ge", "2d", "1/3", "2/3", 0.5501], ["Sb", "1a", 0, 0, 0], ["O", "2d", "1/3", "2/3", 0.2169], ["O", "6g", 0.0837, 0.2238, 0.2192], ["O", "6g", 0.1516, 0.681, 0.6993]], "relaxed_in": "r²SCAN", "starting_structure": "a calculated one from the Materials Project"}, "ground_state": {"method": "r²SCAN", "program": "our DFT code", "energy_above_hull_meV_per_atom": 3, "magnetic_order": "none"}, "run_times": {"this_property": ["Our DFT code, r²SCAN single point with Bader charges (23 atoms, 175 k-points): 47 s on 4 vCPUs (AMD EPYC)."]}}